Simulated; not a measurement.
{"step": "CH3CH2O* → CH3CHO* + H*", "face": "Rh(111)", "about": "Part of a network of reactions for the thermal atomic layer deposition of Rh on itself. The slab was cut from the crystal at rev-vdW-DF2's lattice (a = 3.811 Å), and is 6.6 Å thick, with its lowest 50% of atoms held. In rev-vdW-DF2's tests of this slab with Cl, CO and an adatom, a finer k-mesh than the energies' moved an energy of adsorption by up to 0.01 eV (0.6%), a wider cell (where the site was the same) by 0.04 eV (2.1%), and more held layers by 0.06 eV (3.0%), where the percentages are of those energies' mean size. The clean slab has no moment in rev-vdW-DF2, but r²SCAN+rVV10 has a magnetic state that is 3 meV an atom lower, which isn't used.", "method": "Plane-wave PAW DFT in our DFT code. rev-vdW-DF2 made the structures and vibrations, from starts that learned potentials proposed, and r²SCAN+rVV10, optB88-vdW and RPBE are single points on those structures. optB88-vdW is close kin to rev-vdW-DF2, so their agreement shows little, and RPBE has no dispersion, so it binds large fragments too weakly. A star marks what is adsorbed. Each fragment is alone in its cell on a clean face, where a film that grows is crowded and rough. Energies are electronic, with no zero-point energy unless they say so. The slab is Rh64, with its lowest 32 atoms held, in a cell of 1.01 nm² by 25 Å, with a dipole correction. Its k-mesh is 2×2 shifted for structures and 3×3 shifted for energies, which are extrapolated from a Gaussian smearing of 0.2 eV. Each energy had a search for lower electronic states. rev-vdW-DF2's also tested for a magnet, and the other methods have spin only where it found one. Wavenumbers are with the slab held still, so by the reduced mass the stretch of a bond to one of its atoms is too low, by up to about half where that atom is much the lighter. Reactants and products are each at their lowest found, and apart, from runs that aren't among those timed here. Atoms count as bonded within 1.22 times the sum of their covalent radii plus 0.1 Å, and hollows of different stacking aren't told apart.", "search": "The learned potential PET-MAD began 18 scans and 40 guesses with the bonds half made, and refined the lowest, which it also tried at 24 other places. Another learned potential climbed from 32 copies of the lowest tops. DFT tried 4 of the lowest paths, and a lower one may exist. Moves between sites and conformers are taken to be faster than the step. One calculator jumped between all these structures, which is the likely cause of any warning on its trajectory's energy.", "known_errors": ["Against 15 barriers of small molecules on Ru, Rh, Ir and NiAl, derived from measurements (three are those of functionals that match molecular beams, one of them RPBE), the mean absolute error was 0.41 eV (46% of the mean size) in rev-vdW-DF2, 0.50 (55%) in r²SCAN+rVV10, 0.35 (39%) in optB88-vdW and 0.16 (18%) in RPBE. On average rev-vdW-DF2 put the 7 from the gas 0.56 eV (77%) too low, the 5 splittings on the surface 0.29 eV (31%) too low and the 3 recombinations 0.28 eV (22%) too high. In rev-vdW-DF2, 29 differences between them of over 0.2 eV (0.87 on average) were 58% off, and 86% had the right sign. So rev-vdW-DF2 missed our pass mark (0.2 eV and 25%, with differences under 50% off and 85% right in sign). RPBE met it. Trends between faces are barely tested. No measured case had a halogen, a precursor or a large ligand, or was on Mo or a silicide.", "A random 162 steps were searched again on PET-MAD alone, about three times as hard and from another seed. In rev-vdW-DF2 its top was over 0.1 eV lower (about 14% of a typical barrier) in 24, and that much higher in 11. Only 10 of the lower ones were converged saddles that lead to the products, and those were at most 0.5 eV lower.", "As a test of the program alone, VASP made r²SCAN+rVV10 single points on the same structures for 1099 steps of smaller fragments without spin. Its barriers differed from our DFT code's by a mean 0.004 eV (0.6% of their mean size), and by at most 0.03."], "outcome": "The top is a saddle that was converged on DFT's forces, with a negative curvature along its mode. DFT relaxations from its two sides gave the structures before and after it. Those could stop at 0.05 eV/Å, so either may be a shelf and no true minimum.", "top_above_the_reactants_eV": {"rev-vdW-DF2": 0.58, "r²SCAN+rVV10": 0.56, "optB88-vdW": 0.66, "RPBE": 0.7, "range": "0.14 eV, 22% of their mean size (0.10 eV without RPBE)"}, "reaction_energy_eV": {"rev-vdW-DF2": -0.16, "r²SCAN+rVV10": -0.23, "optB88-vdW": -0.08, "RPBE": 0.02, "range": "0.25 eV, 204% of their mean size (0.15 eV without RPBE)", "signs": "too near zero to tell"}, "rates": {"about": "By transition-state theory, at kT/h over the highest in free energy of the top and the two sides, with no tunnelling, diffusion or count of equivalent paths. Where two fragments meet, a constant is per site, and is to be multiplied by both coverages. The adsorbate's atoms vibrate harmonically on a rigid slab, with imaginary modes and those under 50 cm⁻¹ raised to that, which understates the entropy of what is loosely bound.", "°C": [200, 300, 400], "forward": {"rev-vdW-DF2_zero_point_change_to_the_top_eV": -0.17, "rev-vdW-DF2_prefactor_over_the_top_at_300_°C_per_s": "2.9e+12", "log10_rate_constant_per_s": {"rev-vdW-DF2": [8.0, 8.8, 9.4], "r²SCAN+rVV10": [8.2, 9.0, 9.6], "optB88-vdW": [7.1, 8.1, 8.8], "RPBE": [6.7, 7.8, 8.5], "range": [1.5, 1.2, 1.1], "range_without_RPBE": [1.1, 0.9, 0.8]}}, "backward": {"rev-vdW-DF2_zero_point_change_to_the_top_eV": 0.01, "rev-vdW-DF2_prefactor_over_the_top_at_300_°C_per_s": "2.0e+13", "log10_rate_constant_per_s": {"rev-vdW-DF2": [5.2, 6.7, 7.7], "r²SCAN+rVV10": [4.7, 6.3, 7.4], "optB88-vdW": [5.2, 6.7, 7.7], "RPBE": [5.8, 7.2, 8.1], "range": [1.1, 0.9, 0.7], "range_without_RPBE": [0.5, 0.4, 0.3]}}}, "in_rev-vdW-DF2": {"apart": {"CH3CH2O*": "O to 3 Rh", "CH3CHO*": "C to 1 Rh; O to 2 Rh", "H*": "H to 3 Rh"}, "along_the_path": {"before": {"eV_against_the_top_on_the_structures_mesh": -0.41, "parting_C5–H7_Å": 1.13, "bonded": "O to 2 Rh"}, "top": {"eV_against_the_top_on_the_structures_mesh": 0.0, "parting_C5–H7_Å": 1.5, "bonded": "C to 1 Rh; H to 1 Rh; O to 2 Rh"}, "after": {"eV_against_the_top_on_the_structures_mesh": -0.74, "parting_C5–H7_Å": 2.62, "bonded": "C to 1 Rh; H to 3 Rh; O to 2 Rh"}}, "at_the_top": {"bonds_to_the_slab_Å": {"C5–Rh(s)": [2.3], "H7–Rh(s)": [1.61], "O8–Rh(s)": [2.14, 2.15]}, "own_bonds_Å": {"C1–H2": 1.1, "C1–H3": 1.1, "C1–H4": 1.1, "C1–C5": 1.51, "C5–H6": 1.1, "C5–O8": 1.39}, "bader_charge_e": -0.33, "bader_charges_e": {"C1": 0.03, "H2": 0.03, "H3": 0.02, "H4": 0.02, "C5": 0.46, "H6": 0.05, "H7": 0.01, "O8": -0.94}, "work_function_eV": {"clean": 5.43, "with_it": 4.8}, "d_band_centre_of_the_bonded_atoms_when_clean_eV": -1.77, "largest_move_of_a_slab_atom_Å": 0.11, "wavenumbers_cm-1": "731i 78 111 158 201 231 302 392 507 537 845 969 1033 1054 1165 1302 1347 1409 1418 1987 2914 2939 2985 3019", "structure_Å": "C1 0.00 0.00 3.16; H2 0.02 0.76 3.96; H3 0.04 -1.00 3.61; H4 -0.95 0.10 2.60; C5 1.18 0.22 2.24; H6 2.16 0.03 2.72; H7 1.13 -1.15 1.63; O8 1.19 1.51 1.71; Rh(s) 1.18 -0.64 0.11; Rh(s) -0.17 1.77 0.06; Rh(s) 2.52 1.76 0.05"}}, "run_times": ["a search for a fragment's poses with the learned potential PET-MAD (72 atoms): 486 s on 16 vCPUs (AMD EPYC).", "a search for a step's saddles with the learned potential PET-MAD (72 atoms): 535 s on 16 vCPUs (AMD EPYC).", "rev-vdW-DF2 search for a saddle and its ends in our DFT code, with the learned potential PET-MAD choosing the steps, 2 runs (72 atoms): 377 to 1,002 s each on 16 vCPUs (AMD EPYC).", "rev-vdW-DF2 relaxation of a slab in our DFT code (64 atoms): 27 s on 16 vCPUs (AMD EPYC).", "rev-vdW-DF2 single point on a slab in our DFT code, with a search for lower electronic states, 3 runs (64 to 72 atoms): 18 to 410 s each on 16 vCPUs (AMD EPYC).", "r²SCAN+rVV10 single point on a slab in our DFT code, with a search for lower electronic states, 2 runs (64 to 72 atoms): 101 to 275 s each on 16 vCPUs (AMD EPYC).", "optB88-vdW single point on a slab in our DFT code, with a search for lower electronic states, 2 runs (64 to 72 atoms): 40 to 67 s each on 16 vCPUs (AMD EPYC).", "RPBE single point on a slab in our DFT code, with a search for lower electronic states, 2 runs (64 to 72 atoms): 29 to 71 s each on 16 vCPUs (AMD EPYC).", "searches for saddles and their ends with a learned potential, and not DFT (72 atoms): 6 s on one shared H100.", "rev-vdW-DF2 force constants of an adsorbate by finite differences in our DFT code, 2 runs (72 atoms): 508 to 535 s each on 16 vCPUs (AMD EPYC)."]}